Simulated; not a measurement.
{"formula": "FeCoNi2", "space_group": "Cmmm", "property": "plasma frequency and Fermi velocity", "method": {"name": "r²SCAN", "program": "The DFT code and BoltzTraP2 26.3.1", "known_error": "In our tests on 28 metals, its plasma frequencies missed the measured ones by 13% in the median and were mostly too high, most of all in the magnets Fe and FeSn, at 1.7 and 2.6 times the measured."}, "notes": ["BoltzTraP2 interpolated the bands from 686 irreducible k-points. The sums over the Fermi surface are at 300 K, without spin–orbit coupling. The plasma frequency is Drude's, unscreened. All electrons are taken to have one mean free path λ, which isn't calculated. Correlations that make electrons heavier are left out.", "These are the figures of the magnetic order that is given, and can change much with that order.", "The remaining notes are on the crystal's structure and ground state.", "r²SCAN puts the magnetic metals Cr, Fe and Co too low in energy beside many of their compounds, so one that has been made can seem unstable, most of all where that element is among its competing phases.", "r²SCAN can give a metal moments that are too large, or that the real one lacks, and can choose the wrong order."], "caution": "The crystal's structure or ground state is in some doubt; see the notes after the results.", "structure": {"cell": {"a": 4.949, "b": 7.123, "c": 2.475}, "sites": [["Fe", "2a", 0, 0, 0], ["Co", "2b", 0.5, 0, 0], ["Ni", "4f", 0.25, 0.25, 0.5]], "relaxed_in": "r²SCAN", "starting_structure": "a calculated one from the Alexandria database"}, "values": {"plasma_frequency_eV": 6.98, "rms_fermi_velocity_1e5_m_per_s": 5.46, "resistivity_times_mean_free_path_1e-16_ohm_m2": 7.81, "lowest_plasma_frequency_eV": 6.73, "highest_plasma_frequency_eV": 7.36, "resistivity_times_mean_free_path_along_best_axis_1e-16_ohm_m2": 6.66, "resistivity_times_mean_free_path_along_worst_axis_1e-16_ohm_m2": 8.88, "spin_polarisation_of_current_percent": 64}, "ground_state": {"method": "r²SCAN", "program": "dft", "energy_above_hull_meV_per_atom": 46, "magnetic_order": "ferromagnetic"}, "notes_on_the_results": {"notes": ["The plasma frequency is 7.36 eV along c, 6.83 along b and 6.73 along a, with a root mean square of 6.98.", "The resistivity times λ is 6.66 × 10⁻¹⁶ Ω m² along c, 8.23 along b and 8.88 along a, with a harmonic mean of 7.81.", "The mean plasma frequency is 6.33 eV for the majority spin and 2.94 eV for the minority spin, which add in squares. In these sums the two spins have 0.13 and 0.55 states per eV and atom, with root-mean-square velocities of 11.4 and 2.56 × 10⁵ m/s. With one relaxation time, the current's spin polarisation is 64%, in favour of the majority spin.", "The remaining notes are on the crystal's structure and ground state.", "Another structure of this formula, one from Alexandria in space group P4/mmm, lies 23 meV per atom below the crystal."]}, "run_times": {"this_property": ["r²SCAN single point with band energies, 3 runs (4 atoms, 4,800 k-points, spin-polarised): from 20 s (bands at 686 k-points) to 36 s (bands at 312 k-points) on 16 vCPUs (Intel Xeon), summing to 79 s.", "BoltzTraP2, band interpolation and Boltzmann transport, 2 runs (4 atoms, 10 bands): 16 s (312 irreducible k-points) and 18 s (686 irreducible k-points) on 4 vCPUs (AMD EPYC).", "Together these used 23 vCPU-minutes."]}}